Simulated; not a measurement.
{"formula": "RbBiMnSe3", "space_group": "P2_1/m", "property": "orbital make-up of the electronic states", "method": {"name": "r²SCAN+rVV10, with Löwdin's projections of the states", "program": "our DFT code", "known_error": "In our tests on 61 crystals, our DFT code and VASP agreed within 0.05 eV on a centre and 1 point on a share nine times in ten, but another choice of orbitals often changes a share by 10 to 60% of itself, and typically moves a centre by 0.1 eV, or by 0.3 for an early metal's d and 0.7 for a metal's p."}, "notes": ["Our DFT code projects the states on free atoms' orbitals, made orthogonal by Löwdin's method, and our own script averages over energy, so counts and shares are approximate.", "A shell's centre is the mean energy of the middle 80% of its filled states, over all its element's atoms, and its marks are the means around their 10% and 90% points. Its count includes its share of the bonds, so a formally empty shell has one too.", "Energies are from the valence-band top, and states are counted down to −12 eV, or −17 for Rb 4p, Bi 6s, Bi 6p and Se 4p. A shell may have gaps between its marks, so its centre is a mean and needn't be a level. Weight in a distant band can pull a mark far out, and the centre too.", "The shares of the highest filled and the lowest empty state are means over any states that are degenerate with them. Those within 0.3 eV can differ, since a flatter band nearby can outweigh that state.", "The rest of the states lies in shells that aren't named, such as most elements' outer s, or in no orbital, as between the atoms. Most metals' empty p shells aren't projected on, so their neighbours' counts and shares take in part of that weight.", "These states are calculated without spin–orbit coupling, which would split Bi 6p, Rb 4p and Se 4p.", "The remaining notes are on the crystal's structure and ground state.", "Without spin–orbit coupling, the gap in r²SCAN+rVV10 of a compound of Pb, Bi or Po can be far wider than the real one, as it is in PbTe and Bi₂Te₃.", "With spin–orbit coupling a gap in r²SCAN+rVV10 is usually too narrow, so it needn't be nearer the real one than the gap without.", "r²SCAN+rVV10 can choose the wrong magnetic order, or give one to a crystal that really has none."], "caution": "The crystal's structure or ground state is in some doubt; see the notes after the results.", "values": {"filled_shells": {"Rb 4p": {"electrons_per_atom": 6.0, "centre_eV": -10.66, "lower_mark_eV": -10.8, "upper_mark_eV": -10.6}, "Bi 6s": {"electrons_per_atom": 2.0, "centre_eV": -9.97, "lower_mark_eV": -13.3, "upper_mark_eV": -3.3}, "Bi 6p": {"electrons_per_atom": 2.3, "centre_eV": null, "lower_mark_eV": null, "upper_mark_eV": -1.8}, "Mn 3d": {"electrons_per_atom": 5.4, "centre_eV": -2.5, "lower_mark_eV": -3.7, "upper_mark_eV": -0.6}, "Se 4p": {"electrons_per_atom": 4.8, "centre_eV": -2.0, "lower_mark_eV": -3.9, "upper_mark_eV": -0.5}}, "shares_within_0.3_eV_of_the_valence_band_top_percent": {"Se 4p": 71, "Mn 3d": 21, "Bi 6s": 4, "Bi 6p": 1, "the rest": 3}, "shares_within_0.3_eV_of_the_conduction_band_bottom_percent": {"Bi 6p": 52, "Se 4p": 16, "Mn 3d": 13, "the rest": 19}, "shares_of_the_highest_filled_state_percent": {"Se 4p": 71, "Mn 3d": 24, "Bi 6s": 2, "the rest": 3}, "shares_of_the_lowest_empty_state_percent": {"Bi 6p": 54, "Se 4p": 14, "Mn 3d": 9, "the rest": 23}}, "structure": {"cell": {"a": 9.446, "b": 4.224, "c": 9.817, "beta": 106.75}, "sites": [["Rb", "2e", 0.1961, 0.25, 0.233], ["Bi", "2e", 0.665, 0.25, 0.1319], ["Mn", "2e", 0.081, 0.25, 0.6015], ["Se", "2e", 0.1186, 0.25, 0.8656], ["Se", "2e", 0.5465, 0.25, 0.8393], ["Se", "2e", 0.809, 0.25, 0.4749]], "relaxed_in": "r²SCAN+rVV10", "starting_structure": "a calculated one from the Alexandria database"}, "ground_state": {"method": "r²SCAN+rVV10", "program": "our DFT code", "energy_above_hull_meV_per_atom": 13, "magnetic_order": "antiferromagnetic"}, "notes_on_the_results": {"notes": ["Part of Bi 6p lies far down, among the s bands, which pull its lower mark down to −10.4 eV, and can pull its centre too, which comes out at −3.69 eV, so neither is given as a value.", "The highest energy at which Rb 4p holds most of the states is −10.51 eV, and the next band begins 0.15 eV above that.", "The remaining notes are on the crystal's structure and ground state.", "The ground state's band edges weren't searched for again with spin–orbit coupling, so its gap with that may be too wide."]}, "run_times": {"this_property": ["Our DFT code, r²SCAN+rVV10 single point with density of states (24 atoms, 54 k-points, 234-point k-mesh for the density of states, spin-polarised): 3.7 min on 16 vCPUs (Intel Xeon)."]}}